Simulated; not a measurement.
{"formula": "Fe2CoGa", "space_group": "F-43m", "property": "relaxed structure and formation energy", "method": {"name": "r²SCAN", "program": "dft", "known_error": "On magnetic metals in our tests, it missed measured formation enthalpies by 0.08 eV per atom and volumes by 2% on average. Its competing phases and elements may have used any of our builds. Put on one zero, their energies agreed within 0.13 meV per atom in nine of ten, but about one magnetic run in fifty ended in another state."}, "notes": ["A learned potential took the relaxation's first steps, and DFT finished it. No distortion of lower symmetry was looked for, except any that an order of spins or orbitals brings, so the crystal may be unstable against one.", "The hull is built from a list of measured and predicted phases of these elements, in the same method. Most of those were relaxed by a learned potential and then loosely by DFT, which in a few left the potential's cell as it was.", "In our tests the cohesive energies of 22 transition metals missed by 0.4 eV per atom on average, and a compound carries its elements' errors in proportion.", "The states at the Fermi level are averaged over about 0.1 eV.", "A label such as Fe1 counts that element's sites, in the structure's order.", "The formation energy is relative to ferromagnetic bcc Fe, ferromagnetic fcc Co (lower in r²SCAN than its usual form) and α-Ga.", "The relaxed crystal is itself among the listed phases, one from the Materials Project.", "r²SCAN puts the magnetic metals Cr, Fe and Co too low in energy beside many of their compounds, so one that has been made can seem unstable, most of all where that element is among its competing phases. In our tests, the formation energies of CoSb, Co₂P, Zr₂Co, HfCo₂, FeGe, FeSi and Cr₃Si lay about 0.1 to 0.2 eV per atom above measured ones, but those of Pt's alloys with Cr or Fe (CrPt₃, FePt, FePt₃ and Fe₃Pt) lay about as far below.", "r²SCAN can give a metal moments that are too large, or that the real one lacks, and can choose the wrong order."], "values": {"formation_energy_eV_per_atom": -0.12, "energy_above_hull_meV_per_atom": 69, "cohesive_energy_eV_per_atom": 4.34, "band_gap_eV": 0.0, "states_at_fermi_level_per_eV_per_atom": 0.69, "unenhanced_sommerfeld_coefficient_mJ_per_K2_per_mol_of_atoms": 1.63, "density_g_per_cm3": 8.49, "volume_Å3_per_atom": 11.75, "magnetic_order": "ferromagnetic", "kind_of_order_is_decided_in_this_method": true, "net_moment_μB_per_formula_unit": 6.42, "dimensions_of_bonding": 3, "is_polar": false, "nearest_neighbours_Å": {"Co–Ga": 2.48, "Fe–Co": 2.48, "Fe–Fe": 2.48}, "neighbours": {"Fe1": "4 Fe at 2.48 Å, 4 Ga at 2.48 Å and 6 Co at 2.86 Å", "Fe2": "4 Co at 2.48 Å, 4 Fe at 2.48 Å and 6 Ga at 2.86 Å", "Co": "10 Fe (4 at 2.48 and 6 at 2.86 Å) and 4 Ga at 2.48 Å", "Ga": "4 Co at 2.48 Å and 10 Fe (4 at 2.48 and 6 at 2.86 Å)"}, "lowest_mixture_of_other_formulas": [{"formula": "Fe3Ga", "space_group": "Pm-3m", "share_of_atoms": 0.5, "formation_energy_eV_per_atom": -0.126, "structure_is_from": "the Materials Project"}, {"formula": "Co2FeGa", "space_group": "Fm-3m", "share_of_atoms": 0.5, "formation_energy_eV_per_atom": -0.252, "structure_is_from": "the Materials Project"}], "energy_above_that_mixture_meV_per_atom": 69}, "measured": ["Measured on Fe2CoGa (L2_1, Fm-3m): saturation moment per atom 1.27 μB.", "Measured on GaFe2Co (Fm-3m): volume 11.99 Å³/atom (diffraction)."], "structure": {"cell": {"a": 5.728}, "sites": [["Fe", "4a", 0, 0, 0], ["Fe", "4c", 0.25, 0.25, 0.25], ["Co", "4b", 0.5, 0.5, 0.5], ["Ga", "4d", 0.75, 0.75, 0.75]], "relaxed_in": "r²SCAN", "before_relaxation": {"source": "a calculated one from the Materials Project", "space_group": "F-43m", "cell": {"a": 5.711}, "sites": [["Fe", "4a", 0, 0, 0], ["Fe", "4c", 0.25, 0.25, 0.25], ["Co", "4b", 0.5, 0.5, 0.5], ["Ga", "4d", 0.75, 0.75, 0.75]]}}, "notes_on_the_results": {"notes": ["Learned potentials relaxed some other structures of this formula and put them higher, and DFT didn't calculate them. The nearest is in space group Fm-3m, and is estimated to lie about 75 meV per atom higher."]}, "run_times": {"relaxation_and_ground_state": ["The learned potential PET-OMat, first guess at the structure, which DFT may not use (4 atoms): 11 s on 4 vCPUs (AMD EPYC).", "r²SCAN single point, 8 runs: from 4 s (4 atoms, 6×6×6 k-mesh, spin-polarised) to 44 s (16 atoms, 256 k-points, spin-polarised, light settings) on 4 vCPUs, summing to 2.7 min.", "r²SCAN single point (16 atoms, 432 k-points, spin-polarised): 4 s on one H100 GPU.", "r²SCAN relaxation, 2 runs (spin-polarised): 12 s (4 atoms, 9×9×9 k-mesh, 6 steps) and 57 s (8 atoms, 392 k-points, 2 steps) on 4 vCPUs (Intel Xeon).", "r²SCAN relaxation, 4 runs (spin-polarised): from 8 s (8 atoms, 500 k-points, 5 steps) to 51 s (16 atoms, 210 k-points, 7 steps) on 16 vCPUs, summing to 93 s.", "r²SCAN single point, 6 runs (spin-polarised, light settings): from 26 s to 2.5 min (both of those: 8 atoms, 512 k-points) on 4 vCPUs (Intel Xeon), summing to 9.1 min.", "r²SCAN single point with band energies (4 atoms, 17×17×17 k-mesh, bands at 145 k-points, spin-polarised): 8 s on 16 vCPUs (AMD EPYC).", "Together these used 80 vCPU-minutes and 4 s of an H100."]}}